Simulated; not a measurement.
{"series": "Core levels of the products of the adsorption of the disubstituted silanes, SiH2X2, on bare β-Ga₂O₃(010)", "what_changes": "the group X", "about": "These values are gathered from the members' own records, and the series may have further members that aren't given here. A pair of members is compared in the methods that have both. The methods disagree on it if two put it in opposite orders, each by more than any stated margin, and it's otherwise too close to tell if one is within that margin. Signs are counted likewise. A percentage is null where the mean size is within the margin. Agreement between methods doesn't show that they're right.", "quantities": [{"quantity": "Si 2p3/2 binding energy from the clean face's vacuum level, in eV", "methods_and_checks": ["Plane-wave PAW DFT in VASP 6.6.1, as the difference of total energies with and without a core hole, corrected on a surface for the hole's periodic images. Each functional takes the same structure, which r²SCAN+rVV10 in our DFT code relaxed, mostly from a learned potential's proposal. Each element's binding energies are tied to one measured line, so the functionals' agreement on their size shows little, and it's their changes between members that test them. The runs have a frozen core, and on our test molecules r²SCAN's 2p shifts of Al, Si, P and S were on average 6 to 7% larger than all-electron PySCF's, by up to 0.6 eV, and some metals' were off by as large a share or more. A small shift whose initial- and final-state parts nearly cancel can be off by a larger one. A member with unlike atoms of an element gives the sort that its note names. Unless the quantity names an element, that atom can be of another element from one member to the next, as the one that binds comes first. Outside metals each face has its own zero, its vacuum level, so a change of binding energy between faces includes that of their potentials, and spectra wouldn't show it as it stands. Members can differ in their site and coverage, and their own records have the known errors."], "members": [{"member": "SiH2Cl2", "note": "2p3/2 of Si in SiH2, bonded to 2 H, and to 2 O of the surface; its sort is unchecked against measurements", "r²SCAN": 107.95, "HSE06": 108.0, "PBEsol": 107.77}, {"member": "SiH2I2", "note": "2p3/2 of Si in SiH2, bonded to 2 H, and to 2 O of the surface; its sort is unchecked against measurements", "r²SCAN": 108.01, "HSE06": 108.11, "PBEsol": 107.8}], "agreement": {"margin": 0.1, "all methods": {"on_each_member's_sign": {"agree": 2, "disagree": 0}, "on_each_pair's_order": {"agree": 0, "disagree": 0, "too_close_to_tell": 1}}, "HSE06 against r²SCAN": {"on_each_member's_sign": {"agree": 2, "disagree": 0}, "on_each_pair's_order": {"agree": 0, "disagree": 0, "too_close_to_tell": 1}, "mean_difference": 0.075, "mean_absolute_difference_as_percent_of_the_mean_size": 0.1, "mean_absolute_difference_in_changes_between_members_as_percent_of_their_mean_size": null}, "PBEsol against r²SCAN": {"on_each_member's_sign": {"agree": 2, "disagree": 0}, "on_each_pair's_order": {"agree": 0, "disagree": 0, "too_close_to_tell": 1}, "mean_difference": -0.195, "mean_absolute_difference_as_percent_of_the_mean_size": 0.2, "mean_absolute_difference_in_changes_between_members_as_percent_of_their_mean_size": null}}}, {"quantity": "shift of the named atom's line from the free molecule's, in eV", "methods_and_checks": ["Plane-wave PAW DFT in VASP 6.6.1, as the difference of total energies with and without a core hole, corrected on a surface for the hole's periodic images. Each functional takes the same structure, which r²SCAN+rVV10 in our DFT code relaxed, mostly from a learned potential's proposal. Each element's binding energies are tied to one measured line, so the functionals' agreement on their size shows little, and it's their changes between members that test them. The runs have a frozen core, and on our test molecules r²SCAN's 2p shifts of Al, Si, P and S were on average 6 to 7% larger than all-electron PySCF's, by up to 0.6 eV, and some metals' were off by as large a share or more. A small shift whose initial- and final-state parts nearly cancel can be off by a larger one. A member with unlike atoms of an element gives the sort that its note names. Unless the quantity names an element, that atom can be of another element from one member to the next, as the one that binds comes first. Outside metals each face has its own zero, its vacuum level, so a change of binding energy between faces includes that of their potentials, and spectra wouldn't show it as it stands. Members can differ in their site and coverage, and their own records have the known errors."], "members": [{"member": "SiH2Cl2", "note": "2p3/2 of Si in SiH2, bonded to 2 H, and to 2 O of the surface; counted from free SiH2Cl2's Si bonded to 2 H and 2 Cl; its sort is unchecked against measurements", "r²SCAN": -0.9, "HSE06": -0.88, "PBEsol": -0.97}, {"member": "SiH2I2", "note": "2p3/2 of Si in SiH2, bonded to 2 H, and to 2 O of the surface; counted from free SiH2I2's Si bonded to 2 H and 2 I; its sort is unchecked against measurements", "r²SCAN": -0.02, "HSE06": 0.03, "PBEsol": -0.17}], "agreement": {"margin": 0.1, "all methods": {"on_each_member's_sign": {"agree": 1, "disagree": 0, "too_close_to_tell": 1}, "on_each_pair's_order": {"agree": 1, "disagree": 0}}, "HSE06 against r²SCAN": {"on_each_member's_sign": {"agree": 1, "disagree": 0, "too_close_to_tell": 1}, "on_each_pair's_order": {"agree": 1, "disagree": 0}, "mean_difference": 0.035, "mean_absolute_difference_as_percent_of_the_mean_size": 7.6, "mean_absolute_difference_in_changes_between_members_as_percent_of_their_mean_size": 3.4}, "PBEsol against r²SCAN": {"on_each_member's_sign": {"agree": 1, "disagree": 0, "too_close_to_tell": 1}, "on_each_pair's_order": {"agree": 1, "disagree": 0}, "mean_difference": -0.11, "mean_absolute_difference_as_percent_of_the_mean_size": 23.9, "mean_absolute_difference_in_changes_between_members_as_percent_of_their_mean_size": 9.1}}}, {"quantity": "shift from the substrate's own line, of a surface atom that the species has changed, in eV", "methods_and_checks": ["Plane-wave PAW DFT in VASP 6.6.1, as the difference of total energies with and without a core hole, corrected on a surface for the hole's periodic images. Each functional takes the same structure, which r²SCAN+rVV10 in our DFT code relaxed, mostly from a learned potential's proposal. Each element's binding energies are tied to one measured line, so the functionals' agreement on their size shows little, and it's their changes between members that test them. The runs have a frozen core, and on our test molecules r²SCAN's 2p shifts of Al, Si, P and S were on average 6 to 7% larger than all-electron PySCF's, by up to 0.6 eV, and some metals' were off by as large a share or more. A small shift whose initial- and final-state parts nearly cancel can be off by a larger one. A member with unlike atoms of an element gives the sort that its note names. Unless the quantity names an element, that atom can be of another element from one member to the next, as the one that binds comes first. Outside metals each face has its own zero, its vacuum level, so a change of binding energy between faces includes that of their potentials, and spectra wouldn't show it as it stands. Members can differ in their site and coverage, and their own records have the known errors."], "members": [{"member": "SiH2Cl2", "note": "2p3/2 of surface Ga bonded to 3 O, and to Cl of the species; its sort is unchecked against measurements", "r²SCAN": 0.68, "HSE06": 0.67, "PBEsol": 0.67}, {"member": "SiH2I2", "note": "2p3/2 of surface Ga bonded to 3 O, and to I of the species; the mean of 1 at -0.25 and 2 at 0.43 in r²SCAN; its sort is unchecked against measurements", "r²SCAN": 0.2, "HSE06": 0.19, "PBEsol": 0.22}], "agreement": {"margin": 0.1, "all methods": {"on_each_member's_sign": {"agree": 2, "disagree": 0}, "on_each_pair's_order": {"agree": 1, "disagree": 0}}, "HSE06 against r²SCAN": {"on_each_member's_sign": {"agree": 2, "disagree": 0}, "on_each_pair's_order": {"agree": 1, "disagree": 0}, "mean_difference": -0.01, "mean_absolute_difference_as_percent_of_the_mean_size": 2.3, "mean_absolute_difference_in_changes_between_members_as_percent_of_their_mean_size": 0.0}, "PBEsol against r²SCAN": {"on_each_member's_sign": {"agree": 2, "disagree": 0}, "on_each_pair's_order": {"agree": 1, "disagree": 0}, "mean_difference": 0.005, "mean_absolute_difference_as_percent_of_the_mean_size": 3.4, "mean_absolute_difference_in_changes_between_members_as_percent_of_their_mean_size": 6.2}}}]}